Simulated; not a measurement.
{"formula": "Ca2MnHfO6", "space_group": "P2_1/c", "property": "band gap", "method": {"name": "HSE06, without phonons or spin–orbit coupling, but for the values that name the coupling", "program": "dft", "known_error": "In our tests on 44 magnetic insulators of 3d metals, HSE06 missed the measured gap, mostly an edge of absorption, by 0.7 eV on average, and was usually too wide."}, "notes": ["Excitations within a partly filled d shell can absorb light far below this gap.", "That is with the moments along c, and is only an estimate, since a magnet's band edges may be other states in the two methods.", "The remaining notes are on the crystal's structure and ground state.", "r²SCAN+U can choose the wrong magnetic order, or give one to a crystal that really has none."], "caution": "The crystal's structure or ground state is in some doubt; see the notes after the results.", "values": {"band_gap_eV": 3.71, "gap_type": "direct", "valence_top_at": "Γ", "conduction_bottom_at": "Γ", "least_direct_gap_eV": 3.71, "band_gap_with_spin_orbit_eV": 3.68, "sizes_of_the_largest_moments_within_atomic_spheres_μB": {"Mn": 2.62}}, "structure": {"cell": {"a": 5.414, "b": 5.51, "c": 9.392, "beta": 124.86}, "sites": [["Ca", "4e", 0.2388, 0.0438, 0.7489], ["Mn", "2a", 0, 0, 0], ["Hf", "2d", 0.5, 0, 0.5], ["O", "4e", 0.1525, 0.2178, 0.4564], ["O", "4e", 0.2385, 0.6993, 0.4566], ["O", "4e", 0.3222, 0.0228, 0.2394]], "relaxed_in": "r²SCAN+U (U = 1.7 eV on Mn)", "starting_structure": "a calculated one from the Alexandria database"}, "ground_state": {"method": "r²SCAN+U", "program": "dft", "energy_above_hull_meV_per_atom": 5, "band_gap_eV": 2.64, "band_gap_with_spin_orbit_eV": 2.6, "magnetic_order": "antiferromagnetic"}, "notes_on_the_results": {"notes": ["The gap with spin–orbit coupling is HSE06's, less the 0.03 eV that the coupling takes from the gap in r²SCAN+U on this structure.", "The remaining notes are on the crystal's structure and ground state.", "In rougher runs, whose k-points may differ, another magnetic order has nearly the lowest one's energy, and a gap in r²SCAN+U that is about 0.3 eV wider."]}, "run_times": {"this_property": ["HSE06 single point with band energies (20 atoms, 36 k-points, bands at 9 k-points, spin-polarised): 2.2 min on 16 vCPUs (AMD EPYC)."]}}